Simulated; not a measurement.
{"formula": "TbCoSn", "space_group": "Pnma", "property": "electric field gradients and quadrupole couplings", "method": {"name": "r²SCAN", "program": "our DFT code", "known_error": "In our tests on 74 crystals, none a known magnet or with a U, 83 quadrupole couplings lay typically 10% from the measured ones, but small ones can be far off, and in four salts with nearly degenerate d orbitals Fe's Mössbauer splittings were mostly 1.6 to 3 times too large."}, "notes": ["The gradients are for atoms at rest. Vzz is the tensor's principal value of largest size. A coupling is the size of eQVzz/h, for the isotope's tabulated quadrupole moment Q (Stone, IAEA, INDC(NDS)-0833, 2021).", "Spin–orbit coupling is left out, which can move the gradients at and beside Sn. In our tests it moved some heavy elements' by next to nothing, and Bi's in Bi₂Se₃ by over half.", "The gradients are those of the magnetic state, whose order, uneven filling of the orbitals or slight distortion can give a site a gradient or an asymmetry that the structure's symmetry forbids. Where it makes a site's atoms differ, the largest is given. An NQR line leaves out the hyperfine field of that order, which would split it.", "In our tests on five metals of lanthanides with 4f in the core, each relaxed in both codes, our DFT code's and VASP's gradients at atoms other than the lanthanide and Pt differed by up to a quarter, and small ones and their asymmetries by more.", "Any hyperfine field from the 4f moments of Tb is left out.", "The remaining notes are on the crystal's structure and ground state.", "A real form can lie above another if it is made at high pressure or temperature. DFT can also misrank two forms, as r²SCAN puts rutile above anatase, and hcp Co above bcc.", "Tb is calculated as trivalent, with its 4f electrons held in the core, so their moment and levels are left out. Its PAW file is pslibrary's, regenerated with an added f projector that was set by agreement with VASP.", "r²SCAN puts the magnetic metals Cr, Fe and Co too low in energy beside many of their compounds, so one that has been made can seem unstable, most of all where that element is among its competing phases.", "The ground state's values with spin–orbit coupling are our DFT code's without it, plus the changes that VASP finds in r²SCAN, since our DFT code can't add it with our PAW files that hold 4f electrons in the core.", "r²SCAN can give a metal moments that are too large, or that the real one lacks, and can choose the wrong order."], "caution": "Some of these results are doubtful; see the notes after them.", "values": {"sites": {"Tb": {"Vzz_1e21_V_per_m2": null}, "Co": {"Vzz_1e21_V_per_m2": 3.72, "asymmetry": 0.26, "Vzz_axis": "at 88° to its shortest bond (to Sn)", "isotope": "59Co", "quadrupole_coupling_size_MHz": 37.8, "highest_NQR_line_MHz": 8.05}, "Sn": {"Vzz_1e21_V_per_m2": 5.07, "asymmetry": 0.65}}}, "structure": {"cell": {"a": 7.4, "b": 4.599, "c": 7.443}, "sites": [["Tb", "4c", 0.0248, 0.25, 0.2108], ["Co", "4c", 0.3437, 0.25, 0.9333], ["Sn", "4c", 0.2071, 0.25, 0.6029]], "relaxed_in": "r²SCAN", "starting_structure": "a calculated one from the Materials Project"}, "ground_state": {"method": "r²SCAN", "program": "our DFT code", "energy_above_hull_meV_per_atom": 64, "magnetic_order_without_4f_moments": "antiferromagnetic"}, "notes_on_the_results": {"notes": ["In 10²¹ V/m², Vzz comes out as −7.8 (asymmetry 0.74) at Tb. That isn't given as a value, since the 4f electrons are frozen as a round shell, which leaves out their own gradient.", "By Löwdin's projections, Co's d orbitals hold 7.79 electrons, and dxy + dx²−y² − (dxz + dyz)/2 − dz² is +0.06, with z along the axis of Vzz. These counts move charge from anions to cations, so they compare only between sites with like neighbours, and to about 0.03 electron. A positive imbalance makes Vzz more positive, but uneven p orbitals, which aren't counted, often outweigh it.", "At Sn, a coarser mesh of k-points may change the gradient by up to a quarter, or by 0.04 × 10²¹ V/m² where it is small.", "The remaining notes are on the crystal's structure and ground state.", "Another structure of this formula, one built by analogy with a form of TbCoSi, in space group P4/nmm, lies 25 meV per atom below the crystal."]}, "run_times": {"this_property": ["Our DFT code, r²SCAN single point with electric field gradients, 2 runs (12 atoms, spin-polarised): 62 s (350 k-points) and 2.1 min (720 k-points) on 16 vCPUs (AMD EPYC).", "Our DFT code, r²SCAN single point (12 atoms, 350 k-points, spin-polarised): 76 s on 16 vCPUs (AMD EPYC).", "Together these used 71 vCPU-minutes."]}}